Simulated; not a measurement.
{"formula": "CuB2O4", "space_group": "I-42d", "property": "surface energy and band edges", "of": {"face": "(3 1 0)", "terminations": ["BO, with O at 0.16 Å, CuO2 (out of CuO4) at 0.35 Å, O at 0.52 Å and BO2 at 0.82 Å beneath it as cut", "BO, with 2 O (out of CuO4) at 0.36 Å and BO2 at 0.82 Å beneath it as cut"]}, "method": {"name": "r²SCAN on a slab", "program": "dft"}, "notes": ["The cut isn't flat, but goes round some atoms.", "The slab's two sides differ, so its energy and stress are their means, and any pair of numbers is in the order of the terminations.", "The slab is bare and stoichiometric. A learned potential (PET-OMat) chose its cut.", "The remaining notes are on the crystal's structure and ground state.", "r²SCAN can choose the wrong magnetic order, or give one to a crystal that really has none."], "caution": "Some of these results are doubtful; see the notes after them.", "values": {"mean_surface_energy_J_per_m2": null, "ionisation_energy_eV": null, "electron_affinity_eV": null}, "structure": {"cell": {"a": 11.483, "c": 5.626}, "sites": [["Cu", "4a", 0, 0, 0], ["Cu", "8d", 0.4182, 0.25, 0.125], ["B", "8d", 0.9995, 0.25, 0.125], ["B", "16e", 0.1477, 0.6851, 0.4473], ["O", "8d", 0.2528, 0.25, 0.125], ["O", "8d", 0.5837, 0.25, 0.125], ["O", "16e", 0.0697, 0.6588, 0.2448], ["O", "16e", 0.074, 0.1879, 0.2979]], "relaxed_in": "r²SCAN", "starting_structure": "a measured one from the Crystallography Open Database", "slab": {"atoms": 210, "thickness_A": 18.2, "surface_cell": {"a": 5.63, "b": 18.37, "gamma": 81.2}}}, "ground_state": {"method": "r²SCAN", "program": "dft", "energy_above_hull_meV_per_atom": 0, "magnetic_order": "ferrimagnetic", "kind_of_order_is_decided_in_this_method": false}, "notes_on_the_results": {"notes": ["As cut, the slab has an electric field inside, from a polar cut or from charge that passes between its sides, and it wasn't relaxed. Another termination of this face needn't have one. Such a field tilts a slab's levels, and makes its energy depend on its thickness. So its figures are unreliable, and none is given as a value.", "The cut breaks 7.8 B–O (1.47 to 1.48 Å) and 4.9 Cu–O (1.90 to 1.99 Å) bonds per nm², besides 2.0 Cu–O (2.86 Å) contacts, for the two new faces together.", "The remaining notes are on the crystal's structure and ground state.", "The magnetic order is undecided, since the lowest states are too close to rank with confidence.", "The gap depends on the order: in r²SCAN and on the same k-points, another state, with opposed spins and no net moment, has a gap that is 0.13 eV wider.", "Without a U, the gap in r²SCAN of a compound with moments on an open d shell can be several times too narrow."], "on_the_method": {"known_error": "None applies, since it gives no value."}}, "run_times": {"this_property": ["The learned potential PET-OMat, first guess at the structure, which DFT may not use (42 atoms): 15 s on 4 vCPUs (AMD EPYC).", "The learned potential PET-OMat, screening and relaxations of candidate slabs, 9 runs: from 9 s (at most 96 atoms) to 9.4 min (at most 200 atoms, 8 faces) on 16 vCPUs (AMD EPYC), summing to 29 min.", "r²SCAN single point, 20 runs (spin-polarised): from 24 s (42 atoms, 32 k-points) to 8.1 min (210 atoms, 8 k-points, cell with vacuum) on 16 vCPUs (AMD EPYC), summing to 72 min.", "r²SCAN single point, 5 runs (spin-polarised, cell with vacuum): from 11 min to 27 min (both of those: 252 atoms, 25 k-points) on 32 vCPUs, summing to 76 min.", "r²SCAN relaxation in a fixed cell, 2 runs (spin-polarised, cell with vacuum, 5 steps): 56 s (84 atoms, 6 k-points) and 2.8 min (126 atoms, 12 k-points) on 16 vCPUs (AMD EPYC).", "r²SCAN single point with band energies, 2 runs (spin-polarised): 13 s (42 atoms, 24 k-points, bands at 1 k-point) and 6.4 min (126 atoms, 20 k-points, bands at 29 k-points, cell with vacuum) on 16 vCPUs (AMD EPYC).", "HSE06 single point with band energies (42 atoms, 24 k-points, bands at 3 k-points, spin-polarised): 3.0 min on 16 vCPUs (AMD EPYC).", "HSE06 single point (84 atoms, 6 k-points, spin-polarised, cell with vacuum): 4.2 min on 16 vCPUs (AMD EPYC).", "Together these used 72 vCPU-hours.", "These runs were for 7 cuts of its faces together."]}}